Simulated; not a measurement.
{"molecule": "c-C4H2F6", "what": "The cross section and rate for the ionisation of 1,1,2,2,3,3-hexafluorocyclobutane by electrons, with its polarisability, in the gas", "formula": "C4H2F6", "smiles": "FC1(F)CC(F)(F)C1(F)F", "about": "Each species is calculated as one molecule in vacuum, in its lowest form found. Molecules are chosen to fill series, and some have never been made.", "series": ["The ions of fluorocyclobutanes, in the gas"], "method": {"structure": "The lowest form found of the neutral, a singlet, from starts that the learned potential OrbMol-v2 proposed. It was relaxed in ωB97X-D3(BJ), in PySCF.", "cross_section": "The binary-encounter-Bethe (BEB) model of Kim and Rudd (Phys. Rev. A 50, 3954), a formula with no fitted constant, on the binding and kinetic energies of Hartree–Fock orbitals from PySCF 2.15.1. Those are in def2-TZVP. The level with the largest share (99%) of the orbital that ωB97X-D3(BJ)'s ion lacks is moved to ωB97M-V's vertical ionisation energy, as is any that lies above that, and the others keep Hartree–Fock's energies, which are often too deep. The rates depend strongly on those levels, so they're rougher than the peak. It's the total over all the ions that a collision gives, but leaves out excitation followed by autoionisation. Orbitals of like energies are listed together.", "on_G₀W₀'s_levels": "The same sum, on ωB97X-D3(BJ)'s orbitals in that basis, with their binding energies from PySCF's G₀W₀ (density-fitted, by analytic continuation), and with no level moved. Each estimates a band of the photoelectron spectrum, without spin–orbit coupling, though beyond about 20 eV a real band often breaks up into satellites. Levels that DFT puts deeper than 40 eV only keep DFT's energies, and are marked so. A level's make-up is Löwdin's, in the free atoms' orbitals.", "dipole_and_polarisability": "ωB97M-V without its VV10 term, in PySCF, with all electrons in x2c-TZVPPall and diffuse functions. The polarisability is the electronic part alone, from the dipole in small static fields."}, "checks_against_measurements": ["On 13 measured peak cross sections of main-group molecules (etchants, CO2 and halides of Si, Ga, Ge and Sn), BEB on Hartree–Fock's levels is off by a mean of 1.54 Å² (20.6%), and it misses the limits that were set beforehand (20% in values, 50% in their differences, and 85% of those with the right sign). Its mean signed error is -9.8%, and its largest is 3.71 Å². Its differences between related molecules are 38% off, and 10 of the 11 that are clearly not zero have the right sign. On those 13, BEB on G₀W₀'s levels is off by 22.7%, and misses the limits too. On 7 more (alcohols, oxides of nitrogen and C2H2), which are too few to judge, the two are off by 12.5% and 20.6%, or 16.1% and 19.5% with a rough value for SiMe4.", "The rates, and the cross sections away from the peak, aren't checked.", "On 240 measured photoelectron bands up to 20 eV, of 50 small closed-shell molecules with no metal (matched in order), G₀W₀ is off by a mean of 0.24 eV (1.6%) and at most 1.0 eV, which passes the limit of 3% that was set beforehand. On 58 measured first bands of closed shells, many with heavy atoms, G₀W₀ is off by a mean of 0.15 eV (1.3%) and at most 0.5 eV, which passes the limit of 3% that was set beforehand. Radicals' aren't checked.", "On 16 measured polarisabilities (of hydrides, halides, three metallocenes and OsO4), ωB97M-V is off by a mean of 0.31 Å³ (3.6%), which passes the limit of 6% that was set beforehand, as do its trends. Its mean signed error is -2.2%, and its largest is 0.93 Å³. Its differences between related molecules are 11% off, and 23 of the 23 that are clearly not zero have the right sign."], "doubts": ["Some of these results are doubtful; see the notes after them."], "vertical_ionisation_energy_eV": {"ωB97M-V": 11.9, "PBE0-D3(BJ)": 11.66, "r²SCAN-D4": 11.17, "B2GP-PLYP-D3(BJ)": 11.97}, "Hartree–Fock_orbitals_[binding_eV,kinetic_eV,electrons]": [[13.7, 66.6, 2, "moved to the ionisation energy"], [14.7, 60.7, 2], [15.7, 71.3, 2], [16.7, 42.2, 2], [18.0, 93.4, 4], [18.6, 89.3, 4], [19.1, 79.8, 4], [19.6, 85.0, 6], [20.3, 68.4, 2], [21.4, 75.3, 6], [22.6, 71.8, 2], [22.9, 63.5, 4], [24.1, 75.2, 2], [26.5, 71.4, 2], [27.1, 54.8, 2], [32.7, 48.2, 2], [44.6, 105.3, 6], [46.4, 95.1, 6], [310.6, 436.2, 8], [717.0, 1013.4, 12]], "BEB_cross_section_Å²": {"12 eV": 0.00517, "15 eV": 0.182, "20 eV": 0.991, "30 eV": 4.28, "50 eV": 8.52, "70 eV": 10.5, "100 eV": 11.4, "200 eV": 10.7, "500 eV": 7.11, "1000 eV": 4.54}, "its_peak": {"eV": 118, "Å²": 11.5}, "BEB_rate_coefficient_for_Maxwellian_electrons_m³_per_s": {"kT = 2 eV": {"value": 3.2e-17, "with_the_methods'_highest_and_lowest_ionisation_energies": [3.1e-17, 4.4e-17]}, "kT = 3 eV": {"value": 4.3e-16, "with_the_methods'_highest_and_lowest_ionisation_energies": [4.2e-16, 5.1e-16]}, "kT = 5 eV": {"value": 4.8e-15, "with_the_methods'_highest_and_lowest_ionisation_energies": [4.8e-15, 5.2e-15]}, "kT = 10 eV": {"value": 4.1e-14, "with_the_methods'_highest_and_lowest_ionisation_energies": [4.1e-14, 4.3e-14]}}, "on_G₀W₀'s_levels": {"G₀W₀_levels_[binding_eV,kinetic_eV,electrons,make-up]": [[12.3, 74.0, 2, "54% F 2p, 39% C 2p"], [13.4, 68.8, 2, "44% F 2p, 41% C 2p"], [14.2, 77.1, 2, "58% F 2p, 32% C 2p"], [15.3, 74.3, 2, "68% F 2p"], [15.6, 93.1, 4, "96% F 2p"], [16.3, 88.8, 4, "96% F 2p"], [16.8, 83.2, 4, "94% F 2p"], [16.9, 62.4, 2, "59% F 2p, 26% C 2p"], [17.2, 84.4, 4, "94% F 2p"], [18.1, 60.9, 2, "54% F 2p, 28% C 2p"], [18.9, 66.8, 2, "65% F 2p, 31% C 2p"], [19.5, 79.5, 4, "76% F 2p"], [20.3, 55.6, 2, "50% F 2p, 46% C 2p"], [20.8, 69.2, 4, "62% F 2p, 23% C 2p"], [21.8, 78.6, 2, "64% F 2p"], [23.6, 74.5, 2, "43% F 2p, 24% C 2s"], [24.0, 55.1, 2, "34% C 2s, 24% C 2p"], [28.5, 49.5, 2, "41% C 2s, 37% C 2p"], [38.5, 105.8, 6, "82% F 2s"], [40.2, 93.8, 6, "72% F 2s"], [284.1, 435.7, 8, "99% C 1s", "DFT's"], [675.1, 1012.8, 12, "100% F 1s", "DFT's"]], "BEB_cross_section_Å²": {"15 eV": 0.218, "20 eV": 1.72, "30 eV": 5.84, "50 eV": 10.6, "70 eV": 12.7, "100 eV": 13.6, "200 eV": 12.4, "500 eV": 8.18, "1000 eV": 5.2}, "its_peak": {"eV": 111, "Å²": 13.6}, "BEB_rate_coefficient_for_Maxwellian_electrons_m³_per_s": {"kT = 2 eV": 4.2e-17, "kT = 3 eV": 6.3e-16, "kT = 5 eV": 7e-15, "kT = 10 eV": 5.6e-14}, "agreement": "Its first level, at 12.33 eV, is 4% above ωB97M-V's vertical ionisation energy. Its peak is 18% above that on Hartree–Fock's levels, and its rate at kT = 3 eV is 47% above theirs."}, "in_ωB97M-V": {"dipole_moment_D": 2.24, "mean_polarisability_Å³": 7.63}, "atoms_in_ωB97X-D3(BJ)_Å": "F 0.000 0.000 0.000; C 0.549 -0.043 1.232; F -0.426 0.122 2.141; C 1.784 0.861 1.383; C 2.687 -0.378 1.261; F 3.255 -0.511 0.045; F 3.642 -0.516 2.196; C 1.443 -1.311 1.429; F 1.301 -2.294 0.539; F 1.347 -1.809 2.672; H 1.839 1.300 2.378; H 1.911 1.608 0.603", "notes_on_the_results": {"doubts": ["ωB97M-V probably spreads the hole over the fluorines too widely. For 112 smaller fluorides where r²SCAN is similarly low, its vertical ionisation energy was a median 0.31 eV (2%) below CCSD(T)'s, and mostly 0.1 to 0.5 eV."]}, "run_times": ["ωB97X-D3(BJ) relaxations of a neutral species, with its vibrations, and its single points in four functionals and with spin–orbit coupling, and its ions at that structure, its Hartree–Fock orbitals and its dipole in small fields, in PySCF (12 atoms): 1,269 s on 8 vCPUs (AMD EPYC).", "ωB97X-D3(BJ) single points of a neutral and its cation, with the neutral's Hartree–Fock orbitals and G0W0 levels, in PySCF (12 atoms): 106 s on 8 vCPUs (AMD EPYC)."]}